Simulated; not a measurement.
{"formula": "Al6C3N2", "space_group": "R-3m", "property": "point defect", "of": {"defect": "O on N's site"}, "method": {"name": "HSE06 supercell at one k-point, with the atoms held where r²SCAN left them after a search in PBEsol, and corrected for its size", "program": "VASP 6.6.1, with our DFT code for the band gap and the permittivities, and pydefect 0.10.1 for the correction", "known_error": "Twenty donors' levels were 0.13 eV from measured ones on average, but the eight deeper than 0.1 eV were 0.3 off and the worst 1.2; those tests had no host whose gap r²SCAN closes."}, "notes": ["Charges from +1 to −1 were calculated, in a supercell of 99 atoms whose images lie 9.8 Å apart. There, at one mean-value k-point, away from Γ, VASP relaxed nine defect structures with PBEsol, and then, with r²SCAN, the best at each charge that the defect held. A relaxation stops, often at its first step in the second functional, once it is predicted to gain under 4 meV more in the first or 8 meV in the second, and that gain is counted. One that runs out of steps may have up to 50 meV left. The size correction (after Kumagai and Oba) uses a static permittivity of 12.2 to 13.2 by axis, from our DFT code's perturbation theory with r²SCAN. That functional gives this crystal next to no gap, so the permittivity is a rough one, from a coarse k-mesh that avoids the points of high symmetry, and with the response to a field in HSE06.", "Only the nearest neighbours are listed, so longer bonds may be left out."], "caution": "Some of these results are doubtful; see the notes after them.", "structure": {"cell": {"a": 3.257, "c": 40.257}, "sites": [["Al", "6c", 0, 0, 0.0873], ["Al", "6c", 0, 0, 0.1893], ["Al", "6c", 0, 0, 0.3087], ["C", "3a", 0, 0, 0], ["C", "6c", 0, 0, 0.1349], ["N", "6c", 0, 0, 0.2636]], "relaxed_in": "r²SCAN", "starting_structure": "a measured one from the Crystallography Open Database"}, "values": {"host_band_gap_eV": 0.41, "stable_charges": [1, 0], "further_charges_may_be_stable": true, "transition_levels": [{"charges": "+1/0", "above_valence_band_eV": null, "below_conduction_band_eV": null}]}, "ground_state": {"method": "r²SCAN", "program": "our DFT code", "energy_above_hull_meV_per_atom": 101, "magnetic_order": "none"}, "notes_on_the_results": {"notes": ["VASP then ran HSE06 on two of the defect's structures and on the perfect cell, with the atoms held. Those are the states that were stable in r²SCAN or might become so, and the hybrid hasn't tested any other charge. The valence-band top is the perfect cell's highest level, moved by r²SCAN's step from its k-point to the true top, and the gap of 0.4 eV is HSE06's by our DFT code.", "As the Fermi level rises through the gap, the defect's charge goes from +1 to 0. (+1/0) isn't settled: at a charge of 0, not every starting structure settled in the search for a distortion that traps its electron. It isn't known whether the defect can turn negative.", "Counting from the valence-band top, the study from r²SCAN's energies, in the same gap, has (+1/0) not settled.", "At a charge of +1, it has 4 Al at 1.79 to 2.19 Å, where N had 4 Al at 1.81 to 2.01 Å.", "In HSE06 some of the charge is in a band at a charge of 0, so that state is left out.", "At a charge of −1 the extra electrons spread widely from each of the search's usual starting structures that settled in PBEsol, whose conduction band lies too low. So four distorted starting structures were relaxed again at a k-point where that band lies 0.40 eV higher. The lowest structure that kept those electrons localised was relaxed in r²SCAN at the usual k-point, and kept them there too.", "These further numbers aren't settled. A state at a charge of 0 isn't counted, since some of the charge is in a band. If it is counted, then by HSE06's own states, at +1 and 0, (+1/0) lies 0.22 eV inside the conduction band. The energy of so spread an electron depends on the cell. At its one k-point, the perfect crystal's lowest empty level lies 0.56 eV above the conduction-band bottom, and the electron gains up to 0.12 eV by exchange with itself.", "In r²SCAN the crystal's bands meet or nearly do, so its step to the valence-band top is rough.", "The remaining notes are on the crystal's structure and ground state.", "The ground state's bands, in r²SCAN, touch or overlap only slightly, and that functional can close a real gap."]}, "run_times": {"this_property": ["Our DFT code, r²SCAN single point (11 atoms, 100 k-points): 5 s on 4 vCPUs (AMD EPYC).", "Our DFT code, HSE06 single point (11 atoms, 128 k-points): 14 s on 16 vCPUs (AMD EPYC).", "Our DFT code, r²SCAN single point with band energies (11 atoms, 196 k-points, bands at 4 k-points): 6 s on 4 vCPUs (AMD EPYC).", "Our DFT code, r²SCAN DFPT permittivity and Born charges with their ground state (11 atoms, 100 k-points): 41 s on 16 vCPUs (AMD EPYC).", "Our DFT code, HSE06 DFPT permittivity and Born charges with their ground state (11 atoms, 100 k-points): 31 min on 16 vCPUs (AMD EPYC).", "Our DFT code, r²SCAN DFPT Γ-point phonons with their ground state (11 atoms, 100 k-points): 2.1 min on 16 vCPUs (AMD EPYC).", "pydefect, finite-size charge corrections, 10 runs: 2 to 3 s each on 4 vCPUs (AMD EPYC), summing to 27 s.", "Its runs, timed or not, include those on the perfect crystal, and the semilocal search for the defect's structures."]}}